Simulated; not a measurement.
{"formula": "Ba4Sb2O", "space_group": "I4mm", "property": "dielectric response", "method": {"name": "r²SCAN perturbation theory for the field, and r²SCAN+rVV10 finite displacements for the vibrations, at 0 K", "program": "dft", "known_error": "In our tests against measurements, in r²SCAN, electronic permittivities of main-group and closed-shell compounds were typically 4% too high (65 crystals), and static ones from 20 to 40 were 16% off (20, mostly measured at room temperature)."}, "notes": ["In our tests on crystals that have gaps under 1.5 eV and no Pb or Bi, the electronic permittivity was up to 40% off.", "The indices and the reflectance, at normal incidence, hold well below the gap and above the vibrations, and the polarisability is by Clausius and Mossotti's relation. A single permittivity is a mean over directions, and the single index and the reflectance follow from the mean electronic permittivity. The principal indices are listed lowest first, and the birefringence is their spread.", "Tensors have x along a and y in the plane of a and b, and a Born tensor is that of the atom at its site's listed position, with a row for each direction of the field. An element's sites are numbered in the structure's order.", "The listed frequencies are harmonic, at Γ and transverse, with each degenerate set given once. Stability away from Γ wasn't calculated.", "The static permittivity is for a cell that keeps its shape, so it leaves out any part from a piezoelectric strain.", "The values leave out spin–orbit coupling.", "The remaining notes are on the crystal's structure and ground state.", "Without spin–orbit coupling, a narrow gap in r²SCAN+rVV10 of a compound of Sb, Te, Hg or Tl can be too wide as well as too narrow.", "With spin–orbit coupling a gap in r²SCAN+rVV10 is usually too narrow, so it needn't be nearer the real one than the gap without."], "caution": "Some of these results are doubtful; see the notes after them.", "structure": {"cell": {"a": 5.221, "c": 18.496}, "sites": [["Ba", "2a", 0, 0, 0], ["Ba", "2a", 0, 0, 0.3454], ["Ba", "4b", 0, 0.5, 0.1652], ["Sb", "2a", 0, 0, 0.5298], ["Sb", "2a", 0, 0, 0.8033], ["O", "2a", 0, 0, 0.1463]], "relaxed_in": "r²SCAN+rVV10", "starting_structure": "a guess, made by putting other elements into another crystal's structure, and relaxing or resizing it with learned potentials"}, "values": {"static_permittivity": 22.0, "electronic_permittivity": 7.94, "ionic_permittivity": 14.1, "refractive_index": 2.82, "principal_refractive_indices": [2.766, 2.843, 2.843], "birefringence": 0.077, "reflectance_below_the_gap": 0.227, "electronic_polarisability_Å3_per_formula_unit": 42.0, "static_permittivity_tensor": [[23.9, 0, 0], [0, 23.9, 0], [0, 0, 18.3]], "electronic_permittivity_tensor": [[8.08, 0, 0], [0, 8.08, 0], [0, 0, 7.65]], "born_charges_e": [{"site": "Ba1", "mean": 2.62, "tensor": [[2.6, 0, 0], [0, 2.6, 0], [0, 0, 2.67]]}, {"site": "Ba2", "mean": 2.49, "tensor": [[2.51, 0, 0], [0, 2.51, 0], [0, 0, 2.44]]}, {"site": "Ba3", "mean": 2.59, "tensor": [[2.76, 0, 0], [0, 2.66, 0], [0, 0, 2.34]]}, {"site": "Sb1", "mean": -3.55, "tensor": [[-3.48, 0, 0], [0, -3.48, 0], [0, 0, -3.68]]}, {"site": "Sb2", "mean": -3.56, "tensor": [[-3.64, 0, 0], [0, -3.64, 0], [0, 0, -3.42]]}, {"site": "O", "mean": -3.18, "tensor": [[-3.42, 0, 0], [0, -3.42, 0], [0, 0, -2.7]]}], "infrared_active_frequencies_cm-1": [52, 57, 76, 76, 83, 96, 108, 110, 117, 215, 216], "permittivity_that_each_adds": [0.42, 0.52, 0.44, 5.37, 1.28, 1.86, 0.9, 0.29, 0.38, 0.56, 2.04], "other_optical_frequencies_cm-1": [60], "highest_polar_longitudinal_frequency_cm-1": 260}, "ground_state": {"method": "r²SCAN+rVV10", "program": "dft", "energy_above_hull_meV_per_atom": 0, "magnetic_order": "none"}, "notes_on_the_results": {"notes": ["The least direct gap is only 0.91 eV in r²SCAN+rVV10, whose gaps are usually too narrow, so the electronic permittivity and the figures that grow with it may be too large. In our tests r²SCAN's ε∞ was 7% above measurement in GaAs, but 29% in Cu₂O, whose band edge has d states.", "Of the 14.1 that the ions add to the mean permittivity, 5.37 comes from the vibration at 76 cm⁻¹ (kinetic energy 59% Sb and 41% Ba), 2.04 from that at 216 cm⁻¹ (93% O) and 1.86 from that at 96 cm⁻¹ (59% Sb and 41% Ba). The lowest vibration that adds 0.1 or more is at 52 cm⁻¹ (86% Ba and 14% Sb), and adds 0.42. The polar vibrations' mean frequency, weighted by what each adds and taken over inverse squares, is 87 cm⁻¹.", "The lowest optical vibration's kinetic energy is 86% Ba and 14% Sb, and the highest one's 93% O."]}, "run_times": {"this_property": ["r²SCAN+rVV10 finite-difference Γ-point phonons with their ground state (7 atoms, 100 k-points): 71 s on 16 vCPUs (Intel Xeon).", "r²SCAN DFPT permittivity and Born charges with their ground state (7 atoms, 100 k-points, 600-point k-mesh for the density and further k-points of its own for the field's response): 41 s on 16 vCPUs (AMD EPYC).", "Together these used 30 vCPU-minutes."]}}